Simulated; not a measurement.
{"material": "Cu(111) on Ti-ended Ti₂SnC(0001) (211 MAX structure)", "family": "metal films on conducting carbides and nitrides", "design": {"metal": "Cu(111)", "substrate": "Ti2SnC(0001):Ti"}, "interface": "Cu(111) on Ti-ended Ti₂SnC(0001) (211 MAX structure)", "metal_structure": "fcc", "model": "A clean film on a clean face, at 0 K. It is strained to a common cell with at least six of its atoms to a layer, and never to a smaller one or a multiple of that, even where the two lattices match, so it usually meets the face at many different sites. The work of adhesion is the work to part them, or twice the metal's surface energy if that is less. The contact angle follows from it by the Young–Dupré equation.", "method": "r²SCAN+rVV10 with PAW at 450 eV, in the DFT code. The learned potential PET-MAD searched for the face's reconstruction and the film's placing, and DFT relaxed the lowest that it found, with the ceramic's lower half held and the film's outer layers rigid. There is no dipole correction. Each material's crystal and surface energy, and an insulator's band edges, were calculated once beforehand, and aren't among this design's timed runs.", "check_against_measurements": {"summary": "The work of adhesion was compared with published wetting, mostly read at second hand (Samsonov 1980, Xiao 1996, Nicholas 1998, Frage 2002, and others). Nearly all is of liquid drops, whose works were divided by 0.78, the median ratio of the liquids' measured tensions to the calculated surface energies. Only six pairs on these crystals were scored, too few for a verdict. Changes between Ag, Cu, Co and Ni on TiN were 0.89 J/m² off, against 1.68 for predicting none. The one change of substrate was 2.7 J/m² off, against a single doubtful angle for Co on ZrN, so the least change is supported only for a change of metal. On TiN and TiC, Ag, Cu, Co and Sn came out 0.5 to 1.2 J/m² too high. Pairs that reacted in the laboratory or were disputed were left out, though some are allowed here, such as Co on TiC. The angle was not scored, and the height is unchecked. Those six are all on the rock salt structure. Two that were found later, Cu on Mo₂C and Ag on Ti₂SnC, were missed by 0.1 and 0.2 J/m². The second was calculated to wet fully, so its value is just twice silver's surface energy. The other structures are unchecked, as are films of Sb, Bi and compounds.", "properties": {"work of adhesion": {"bar": "missed, with an error in a change of 1.30 J/m² where at most 0.45 was allowed, on 4 independent changes where 8 were needed", "least_change_taken_as_resolved": "1.5 J/m²"}}}, "warnings": ["This face's ending names its highest atoms, or an ionic crystal's highest cation, which needn't make up its whole outer plane."], "work_of_adhesion_J_per_m2": 3.71, "work_to_part_J_per_m2": 4.13, "work_to_part_before_sides_relax_J_per_m2": 4.26, "work_to_part_by_PET_MAD_J_per_m2": 3.69, "given_back_as_sides_relax_J_per_m2": {"film": 0.11, "ceramic": 0.02}, "contact_angle_degrees": 0, "metal_surface_energy_J_per_m2": 1.85, "ceramic_surface_energy_mean_of_both_faces_J_per_m2": 2.21, "first_layer_above_highest_ceramic_atom_angstrom": 2.25, "first_layer_to_nearest_ceramic_atom": {"Cu–Ti": {"least_angstrom": 2.47, "mean_angstrom": 2.6, "film_atoms": 14, "film_atoms_near_the_least": 14, "near_means_within_angstrom": 0.35}, "Cu–C": {"least_angstrom": 3.29, "mean_angstrom": 3.56, "film_atoms": 14, "film_atoms_near_the_least": 9, "near_means_within_angstrom": 0.35}, "Cu–Sn": {"least_angstrom": 6.9, "mean_angstrom": 6.94, "film_atoms": 14, "film_atoms_near_the_least": 14, "near_means_within_angstrom": 0.35}}, "in_the_top_angstrom_of_a_cell_of_the_bare_face": "1 Ti", "area_angstrom2": 77.6, "film_principal_strains": [0.058, -0.0454], "angle_as_laid_between_film_shortest_in_plane_bond_and_face_shortest_repeat_degrees": 8.9, "k_mesh": [3, 3, 1], "crystals": ["Ti₂SnC is indexed in P63/mmc, with a = 3.156 Å, c = 13.692 Å, as DFT relaxed it. It started from the Materials Project's entry mp-3871, which PET-MAD relaxed first."], "structure_relaxed_by_PET_MAD": {"cell_angstrom": [[6.312, 5.467, 0.0], [-4.734, 8.2, 0.0], [0.0, 0.0, 31.106]], "elements": ["Ti", "Ti", "Ti", "Ti", "Ti", "Ti", "Ti", "Ti", "Ti", "C", "C", "C", "C", "C", "C", "C", "C", "C", "Ti", "Ti", "Ti", "Ti", "Ti", "Ti", "Ti", "Ti", "Ti", "Sn", "Sn", "Sn", "Sn", "Sn", "Sn", "Sn", "Sn", "Sn", "Ti", "Ti", "Ti", "Ti", "Ti", "Ti", "Ti", "Ti", "Ti", "C", "C", "C", "C", "C", "C", "C", "C", "C", "Ti", "Ti", "Ti", "Ti", "Ti", "Ti", "Ti", "Ti", "Ti", "Sn", "Sn", "Sn", "Sn", "Sn", "Sn", "Sn", "Sn", "Sn", "Cu", "Cu", "Cu", "Cu", "Cu", "Cu", "Cu", "Cu", "Cu", "Cu", "Cu", "Cu", "Cu", "Cu", "Cu", "Cu", "Cu", "Cu", "Cu", "Cu", "Cu", "Cu", "Cu", "Cu", "Cu", "Cu", "Cu", "Cu", "Cu", "Cu", "Cu", "Cu", "Cu", "Cu", "Cu", "Cu", "Cu", "Cu", "Cu", "Cu", "Cu", "Cu", "Cu", "Cu", "Cu", "Cu", "Cu", "Cu", "Cu", "Cu", "Cu", "Cu", "Cu", "Cu", "Cu", "Cu"], "positions_angstrom": [[3.131, 9.13, 17.128], [-1.59, 6.411, 17.133], [0.022, 9.106, 17.12], [4.73, 6.371, 17.13], [-0.013, 3.644, 17.151], [1.611, 6.401, 17.134], [1.571, 11.852, 17.126], [-3.166, 9.078, 17.124], [3.206, 3.618, 17.137], [-3.154, 5.481, 16.009], [-1.575, 8.206, 16.004], [0.016, 10.926, 15.995], [-1.578, 2.738, 16.031], [0.006, 5.473, 16.049], [1.59, 8.198, 15.998], [-4.74, 8.198, 15.994], [1.582, 2.73, 16.05], [3.168, 5.45, 16.019], [-1.569, 4.562, 14.916], [0.01, 7.286, 14.903], [1.59, 10.02, 14.889], [0.001, 1.834, 14.908], [1.58, 4.551, 14.925], [3.166, 7.288, 14.902], [-3.152, 7.293, 14.887], [-1.578, 10.022, 14.901], [4.736, 4.552, 14.887], [3.166, 9.105, 12.552], [-1.572, 6.371, 12.552], [0.003, 9.104, 12.55], [4.74, 6.374, 12.551], [0.004, 3.643, 12.557], [1.584, 6.368, 12.556], [1.582, 11.838, 12.546], [-3.155, 9.11, 12.551], [3.155, 3.638, 12.552], [-1.578, 4.556, 10.214], [0.0, 7.289, 10.214], [1.578, 10.022, 10.214], [0.0, 1.822, 10.214], [1.578, 4.556, 10.214], [3.156, 7.289, 10.214], [-3.156, 7.289, 10.214], [-1.578, 10.022, 10.214], [4.734, 4.556, 10.214], [3.156, 10.933, 9.098], [-1.578, 8.2, 9.098], [-0.0, 10.933, 9.098], [4.734, 8.2, 9.098], [-0.0, 5.467, 9.098], [1.578, 8.2, 9.098], [6.312, 5.467, 9.098], [1.578, 2.733, 9.098], [3.156, 5.467, 9.098], [3.156, 9.111, 7.999], [-1.578, 6.378, 7.999], [0.0, 9.111, 7.999], [4.734, 6.378, 7.999], [0.0, 3.644, 7.999], [1.578, 6.378, 7.999], [1.578, 11.844, 7.999], [-3.156, 9.111, 7.999], [3.156, 3.644, 7.999], [-1.573, 4.552, 5.5], [0.005, 7.286, 5.5], [1.583, 10.019, 5.5], [0.005, 1.819, 5.5], [1.583, 4.552, 5.5], [3.161, 7.286, 5.5], [-3.151, 7.286, 5.5], [-1.573, 10.019, 5.5], [4.739, 4.552, 5.5], [-0.95, 7.91, 19.362], [-0.256, 10.368, 19.39], [-2.191, 12.346, 19.511], [0.708, 5.947, 19.48], [2.204, 10.581, 19.356], [0.318, 12.715, 19.337], [-1.453, 14.589, 19.366], [1.543, 8.26, 19.341], [2.906, 12.955, 19.34], [1.259, 14.946, 19.369], [4.14, 8.58, 19.421], [-2.632, 9.959, 19.444], [1.781, 17.264, 19.644], [4.63, 10.912, 19.482], [-0.505, 6.576, 21.516], [0.23, 8.904, 21.445], [-1.552, 10.865, 21.514], [-3.406, 12.824, 21.583], [2.709, 9.27, 21.456], [0.908, 11.246, 21.46], [-0.902, 13.201, 21.495], [2.014, 6.948, 21.476], [3.347, 11.633, 21.484], [1.582, 13.561, 21.453], [-0.194, 15.499, 21.483], [4.059, 13.972, 21.465], [2.296, 15.881, 21.549], [5.153, 9.669, 21.565], [0.041, 5.2, 23.55], [0.718, 7.543, 23.55], [-1.086, 9.496, 23.55], [-2.889, 11.448, 23.55], [3.198, 7.934, 23.55], [1.394, 9.886, 23.55], [-0.41, 11.838, 23.55], [-2.213, 13.791, 23.55], [3.874, 10.277, 23.55], [2.07, 12.229, 23.55], [0.267, 14.181, 23.55], [4.55, 12.62, 23.55], [2.747, 14.572, 23.55], [0.943, 16.524, 23.55], [-0.71, 8.064, 25.606], [-0.034, 10.407, 25.606], [-1.837, 12.359, 25.606], [1.094, 6.112, 25.606], [2.446, 10.797, 25.606], [0.643, 12.75, 25.606], [-1.161, 14.702, 25.606], [1.77, 8.454, 25.606], [3.122, 13.14, 25.606], [1.319, 15.092, 25.606], [4.25, 8.845, 25.606], [-2.514, 10.016, 25.606], [1.995, 17.435, 25.606], [4.926, 11.188, 25.606]]}, "structure_relaxed_by_DFT": {"cell_angstrom": [[6.312, 5.467, 0.0], [-4.734, 8.2, 0.0], [0.0, 0.0, 31.106]], "elements": ["Ti", "Ti", "Ti", "Ti", "Ti", "Ti", "Ti", "Ti", "Ti", "C", "C", "C", "C", "C", "C", "C", "C", "C", "Ti", "Ti", "Ti", "Ti", "Ti", "Ti", "Ti", "Ti", "Ti", "Sn", "Sn", "Sn", "Sn", "Sn", "Sn", "Sn", "Sn", "Sn", "Ti", "Ti", "Ti", "Ti", "Ti", "Ti", "Ti", "Ti", "Ti", "C", "C", "C", "C", "C", "C", "C", "C", "C", "Ti", "Ti", "Ti", "Ti", "Ti", "Ti", "Ti", "Ti", "Ti", "Sn", "Sn", "Sn", "Sn", "Sn", "Sn", "Sn", "Sn", "Sn", "Cu", "Cu", "Cu", "Cu", "Cu", "Cu", "Cu", "Cu", "Cu", "Cu", "Cu", "Cu", "Cu", "Cu", "Cu", "Cu", "Cu", "Cu", "Cu", "Cu", "Cu", "Cu", "Cu", "Cu", "Cu", "Cu", "Cu", "Cu", "Cu", "Cu", "Cu", "Cu", "Cu", "Cu", "Cu", "Cu", "Cu", "Cu", "Cu", "Cu", "Cu", "Cu", "Cu", "Cu", "Cu", "Cu", "Cu", "Cu", "Cu", "Cu", "Cu", "Cu", "Cu", "Cu", "Cu", "Cu"], "positions_angstrom": [[3.125, 9.133, 17.086], [-1.607, 6.404, 17.096], [0.014, 9.11, 17.079], [4.726, 6.366, 17.094], [-0.025, 3.637, 17.104], [1.604, 6.396, 17.091], [1.568, 11.854, 17.091], [-3.175, 9.079, 17.093], [3.201, 3.628, 17.101], [-3.166, 5.477, 15.966], [-1.583, 8.203, 15.972], [0.003, 10.928, 15.96], [-1.59, 2.735, 15.988], [-0.005, 5.47, 16.009], [1.578, 8.198, 15.966], [-4.745, 8.199, 15.956], [1.576, 2.73, 16.009], [3.159, 5.456, 15.979], [-1.581, 4.56, 14.878], [-0.003, 7.282, 14.872], [1.576, 10.022, 14.855], [-0.005, 1.828, 14.875], [1.571, 4.551, 14.892], [3.158, 7.288, 14.867], [-3.163, 7.289, 14.855], [-1.588, 10.02, 14.872], [4.729, 4.553, 14.856], [3.16, 9.112, 12.534], [-1.577, 6.378, 12.535], [-0.002, 9.111, 12.535], [4.736, 6.382, 12.534], [0.001, 3.649, 12.54], [1.578, 6.376, 12.54], [1.577, 11.845, 12.528], [-3.158, 9.116, 12.534], [3.151, 3.647, 12.536], [-1.578, 4.556, 10.214], [0.0, 7.289, 10.214], [1.578, 10.022, 10.214], [0.0, 1.822, 10.214], [1.578, 4.556, 10.214], [3.156, 7.289, 10.214], [-3.156, 7.289, 10.214], [-1.578, 10.022, 10.214], [4.734, 4.556, 10.214], [3.156, 10.933, 9.098], [-1.578, 8.2, 9.098], [-0.0, 10.933, 9.098], [4.734, 8.2, 9.098], [-0.0, 5.467, 9.098], [1.578, 8.2, 9.098], [6.312, 5.467, 9.098], [1.578, 2.733, 9.098], [3.156, 5.467, 9.098], [3.156, 9.111, 7.999], [-1.578, 6.378, 7.999], [0.0, 9.111, 7.999], [4.734, 6.378, 7.999], [0.0, 3.644, 7.999], [1.578, 6.378, 7.999], [1.578, 11.844, 7.999], [-3.156, 9.111, 7.999], [3.156, 3.644, 7.999], [-1.573, 4.552, 5.5], [0.005, 7.286, 5.5], [1.583, 10.019, 5.5], [0.005, 1.819, 5.5], [1.583, 4.552, 5.5], [3.161, 7.286, 5.5], [-3.151, 7.286, 5.5], [-1.573, 10.019, 5.5], [4.739, 4.552, 5.5], [-0.965, 7.915, 19.301], [-0.266, 10.37, 19.314], [-2.179, 12.348, 19.457], [0.707, 5.956, 19.412], [2.197, 10.582, 19.303], [0.319, 12.721, 19.275], [-1.463, 14.599, 19.312], [1.532, 8.267, 19.255], [2.902, 12.954, 19.272], [1.251, 14.958, 19.314], [4.142, 8.584, 19.345], [-2.638, 9.96, 19.394], [1.794, 17.275, 19.557], [4.626, 10.912, 19.421], [-0.499, 6.581, 21.448], [0.239, 8.915, 21.385], [-1.544, 10.872, 21.449], [-3.4, 12.831, 21.508], [2.724, 9.272, 21.392], [0.913, 11.258, 21.386], [-0.898, 13.211, 21.427], [2.014, 6.957, 21.418], [3.355, 11.638, 21.414], [1.59, 13.572, 21.387], [-0.188, 15.506, 21.416], [4.064, 13.976, 21.408], [2.3, 15.897, 21.478], [5.171, 9.671, 21.492], [0.044, 5.193, 23.468], [0.72, 7.536, 23.468], [-1.084, 9.488, 23.468], [-2.887, 11.44, 23.468], [3.2, 7.926, 23.468], [1.396, 9.879, 23.468], [-0.407, 11.831, 23.468], [-2.211, 13.783, 23.468], [3.876, 10.269, 23.468], [2.072, 12.222, 23.468], [0.269, 14.174, 23.468], [4.552, 12.612, 23.468], [2.749, 14.564, 23.468], [0.945, 16.517, 23.468], [-0.708, 8.056, 25.524], [-0.032, 10.399, 25.524], [-1.835, 12.352, 25.524], [1.096, 6.104, 25.524], [2.448, 10.79, 25.524], [0.645, 12.742, 25.524], [-1.159, 14.694, 25.524], [1.772, 8.447, 25.524], [3.124, 13.133, 25.524], [1.321, 15.085, 25.524], [4.252, 8.837, 25.524], [-2.511, 10.009, 25.524], [1.997, 17.428, 25.524], [4.928, 11.18, 25.524]]}, "work_of_adhesion_is_capped": "The calculated work to part is larger than the metal's own work of cohesion, so the work of adhesion is the latter. The work to part is the interface's, and a margin of under about 0.1 J/m² doesn't settle which would break first.", "run_times": ["search of a film's placings with PET-MAD (128 atoms): 81 s on 16 vCPUs (AMD EPYC).", "r²SCAN+rVV10 relaxation of a slab, 5 runs (56 to 128 atoms): 46 to 280 s each on 16 vCPUs (AMD EPYC, Intel Xeon)."]}